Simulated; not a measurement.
{"formula": "WIr", "space_group": "P4/mmm", "property": "Mössbauer parameters", "of": {"nucleus": "193Ir"}, "method": {"name": "r²SCAN", "program": "dft", "known_error": "These runs use's own PAW data, which differ from the ground state's."}, "notes": ["Spin–orbit coupling is left out, which can move the gradients at and beside W and Ir. In our tests it moved some heavy elements' by next to nothing, and Bi's in Bi₂Se₃ by over half."], "structure": {"cell": {"a": 2.759, "c": 3.909}, "sites": [["W", "1a", 0, 0, 0], ["Ir", "1d", 0.5, 0.5, 0.5]], "relaxed_in": "r²SCAN", "starting_structure": "a calculated one from the Alexandria database"}, "values": {"sites": {"Ir": {"isomer_shift_mm_per_s": 0.77, "quadrupole_splitting_mm_per_s": -0.82, "Vzz_1e21_V_per_m2": -5.33, "asymmetry": 0, "Vzz_axis": "along c"}}}, "ground_state": {"method": "r²SCAN", "program": "dft", "energy_above_hull_meV_per_atom": 6, "magnetic_order": "none"}, "notes_on_the_results": {"notes": ["The parameters are for atoms at rest. Velocities are for the γ ray of 73 keV. The splitting has the sign of eQVzz, for the ground level's tabulated quadrupole moment Q of +751 mb (Stone, IAEA, INDC(NDS)-0833, 2021).", "At Ir, a coarser mesh of k-points changes the quadrupole splitting by 0.06 mm/s.", "By Löwdin's projections in the DFT code, Ir's d orbitals hold 7.87 electrons, and dxy + dx²−y² − (dxz + dyz)/2 − dz² is +0.03, with z along the axis of Vzz. These counts move charge from anions to cations, so they compare only between sites with like neighbours, and to about 0.03 electron. A positive imbalance makes Vzz more positive, but uneven p orbitals, which aren't counted, often outweigh it.", "The isomer shift is against Ir metal, from the density at the nucleus by a straight line that is fitted to the measured shifts of 7 sites. So few sites make the known error itself unsure, and five of them are complex ions, which we calculated in salts of our own choice.", "The remaining notes are on the crystal's structure and ground state.", "The crystal lies 6 meV per atom above another structure of this formula, a measured one (COD 1523681) in space group Pmma."]}, "run_times": {"this_property": ["r²SCAN single point with electric field gradients (2 atoms, 32,000 k-points): 49 s on 4 vCPUs (Intel Xeon).", "r²SCAN single point with electric field gradients on a coarser k-mesh as a check (2 atoms, 12,600 k-points): 38 s on 4 vCPUs (Intel Xeon).", "r²SCAN single point (2 atoms, 6,936 k-points): 9 s on 4 vCPUs (AMD EPYC).", "Together these used 6.4 vCPU-minutes."]}}